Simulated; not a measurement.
{"formula": "Tl2AlF5", "space_group": "Cmcm", "property": "dielectric response", "method": {"name": "r²SCAN perturbation theory, at 0 K", "program": "dft", "known_error": "In our tests against measurements, in r²SCAN, electronic permittivities of main-group and closed-shell compounds were typically 4% too high (65 crystals), and static ones under 20 were 4% off (85, mostly measured at room temperature)."}, "notes": ["The indices and the reflectance, at normal incidence, hold well below the gap and above the vibrations, and the polarisability is by Clausius and Mossotti's relation. A single permittivity is a mean over directions, and the single index and the reflectance follow from the mean electronic permittivity. The principal indices are listed lowest first, and the birefringence is their spread.", "Tensors have x along a and y in the plane of a and b, and a Born tensor is that of the atom at its site's listed position, with a row for each direction of the field. An element's sites are numbered in the structure's order.", "The listed frequencies are harmonic, at Γ and transverse, with each degenerate set given once. Stability away from Γ wasn't calculated.", "The values leave out spin–orbit coupling.", "The remaining notes are on the crystal's structure and ground state.", "Without spin–orbit coupling, the gap in r²SCAN of a halide of Tl or Pb is typically about 10% too narrow.", "With spin–orbit coupling a gap in r²SCAN is usually too narrow, so it needn't be nearer the real one than the gap without."], "caution": "Some of these results are doubtful; see the notes after them.", "values": {"static_permittivity": 19.6, "electronic_permittivity": 2.64, "ionic_permittivity": 16.9, "refractive_index": 1.62, "principal_refractive_indices": [1.596, 1.596, 1.678], "birefringence": 0.082, "reflectance_below_the_gap": 0.056, "electronic_polarisability_Å3_per_formula_unit": 12.2, "static_permittivity_tensor": [[12.2, 0, 0], [0, 12.2, 0], [0, 0, 34.4]], "electronic_permittivity_tensor": [[2.55, 0, 0], [0, 2.55, 0], [0, 0, 2.81]], "born_charges_e": [{"site": "Tl", "mean": 1.74, "tensor": [[1.64, 0.57, 0], [0.57, 1.64, 0], [0, 0, 1.93]]}, {"site": "Al", "mean": 2.86, "tensor": [[2.79, 0, 0], [0, 2.79, 0.01], [0, -0.01, 3.01]]}, {"site": "F1", "mean": -1.21, "tensor": [[-0.98, 0, 0], [0, -0.98, 0], [0, 0, -1.67]]}, {"site": "F2", "mean": -1.28, "tensor": [[-1.03, 0, 0], [0, -1.52, 0.02], [0, 0.02, -1.3]]}, {"site": "F3", "mean": -1.28, "tensor": [[-1.52, 0, 0], [0, -1.03, -0.01], [0, -0.01, -1.3]]}], "infrared_active_frequencies_cm-1": [45, 45, 46, 78, 79, 142, 185, 200, 226, 226, 246, 314, 340, 363, 363, 529, 533, 606, 606, 610], "permittivity_that_each_adds": [0.09, 0.09, 9.87, 2.8, 2.8, 0.0, 0.0, 0.0, 0.07, 0.07, 0.0, 0.59, 0.0, 0.13, 0.13, 0.0, 0.07, 0.12, 0.12, 0.0], "other_optical_frequencies_cm-1": [0, 6, 21, 34, 35, 51, 52, 58, 78, 97, 108, 142, 217, 217, 301, 312, 312, 340, 355, 383, 387, 403, 510, 578, 610], "highest_polar_longitudinal_frequency_cm-1": 652}, "structure": {"cell": {"a": 8.831, "b": 8.831, "c": 7.456}, "sites": [["Tl", "8g", 0.2494, 0.252, 0.25], ["Al", "4a", 0, 0, 0], ["F", "4c", 0, 0.0042, 0.25], ["F", "8e", 0.203, 0, 0], ["F", "8f", 0, 0.203, 0.5048]], "relaxed_in": "r²SCAN", "starting_structure": "a measured one from the Crystallography Open Database"}, "ground_state": {"method": "r²SCAN", "program": "dft", "energy_above_hull_meV_per_atom": 12, "magnetic_order": "none"}, "notes_on_the_results": {"notes": ["Of the 16.9 that the ions add to the mean permittivity, 9.87 comes from the vibration at 46 cm⁻¹ (kinetic energy 63% F, 23% Tl and 14% Al), 2.80 from that at 78 cm⁻¹ (56% F, 34% Tl and 10% Al) and 2.80 from that at 79 cm⁻¹ (56% F, 34% Tl and 10% Al). The polar vibrations' mean frequency, weighted by what each adds and taken over inverse squares, is 55 cm⁻¹.", "The lowest optical vibration's kinetic energy is 66% Tl and 34% F, and the highest one's 61% Al and 39% F.", "The lowest frequency is too near zero to tell whether the crystal would distort, since for such a vibration a real one under 20 cm⁻¹ can't be told from an imaginary one.", "The structure's symmetry forbids piezoelectricity.", "The remaining notes are on the crystal's structure and ground state.", "The crystal's relaxation moved far from the starting structure.", "Its volume ends 6% smaller and its cell's b ends 12% shorter than in the measured structure from which it began, which is beyond the usual error.", "The crystal's structure is within 0.1 Å of space group P4/mmm."]}, "run_times": {"this_property": ["r²SCAN DFPT Γ-point phonons, permittivity and Born charges with their ground state (16 atoms, 32 k-points, further k-points of its own for the field's response): 32 s on 16 vCPUs (AMD EPYC)."]}}